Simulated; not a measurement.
{"formula": "CuMnCr4S8", "space_group": "F-43m", "property": "magnetic moments under pressure", "method": {"name": "r²SCAN, from cells of slightly less and more volume with the shape and atoms relaxed, at 0 K", "program": "dft", "known_error": "In our tests of r²SCAN on three strongly magnetic metals, the net moment's fall with pressure was within 12% of the measured one in two of them, but three times too small in YFe₂, and in 29 crystals whose d ln m/d ln V was 1 or more, another meta-GGA found no magnetic order in half, and typically differed by a factor of two in the rest."}, "notes": ["r²SCAN can give V, Cr or Mn moments that are too large, or that the real metal lacks, and may then make it far too soft. In one test, on ten metals in which a third or more of the atoms were of those elements and had at least 1 μB, three bulk moduli were 24 to 43% below the measured ones, and the rest within 18%.", "The remaining notes are on the crystal's structure and ground state.", "Without a U, r²SCAN can turn an insulating sulfide or selenide with moments into a metal, as r²SCAN did GaV₄S₈ in our tests, though most such metals had no gap in HSE06 either.", "r²SCAN can give a metal moments that are too large, or that the real one lacks, and can choose the wrong order."], "caution": "The crystal's structure or ground state is in some doubt; see the notes after the results.", "structure": {"cell": {"a": 9.978}, "sites": [["Cu", "4a", 0, 0, 0], ["Mn", "4c", 0.25, 0.25, 0.25], ["Cr", "16e", 0.6271, 0.6271, 0.6271], ["S", "16e", 0.3854, 0.3854, 0.3854], ["S", "16e", 0.8673, 0.8673, 0.8673]], "relaxed_in": "r²SCAN", "starting_structure": "a calculated one, made by putting other elements into a structure from the Materials Project or the Crystallography Open Database and relaxing it with the learned potential PET-OMat"}, "values": {"log_moment_slope_with_log_volume": 0.44, "hydrostatic_bulk_modulus_GPa": 93.1}, "ground_state": {"method": "r²SCAN", "program": "dft", "energy_above_hull_meV_per_atom": 5, "magnetic_order": "ferromagnetic"}, "notes_on_the_results": {"notes": ["With 2% less and more volume (steps of 0.02 in ln V), and the shape and atoms relaxed, in the same magnetic order, the pressure changes by +1.95 and −1.78 GPa, which is a bulk modulus of 93.1 GPa.", "The integral of the spin density's size, which is 1.33 μB per atom, changes by −0.88% when squeezed and by +0.89% when stretched, so d ln m/d ln V is 0.44. The net moment doesn't change.", "The remaining notes are on the crystal's structure and ground state.", "The Mn ions lie on a symmetry axis and, by a rough count from the net moment, may have their d level partly filled, and no run started from a Jahn–Teller distortion that alternates from ion to ion. So r²SCAN could have missed a gap that needs such a distortion, or an order of the orbitals or charges.", "The ground state's Fermi level lies about 0.3 eV below a gap of about 0.9 eV, with 1 hole between them for every 14 atoms."]}, "run_times": {"this_property": ["r²SCAN relaxation in a fixed cell, 3 runs (14 atoms, 7×7×7 k-mesh, spin-polarised): from 21 s (2 steps) to 28 s (4 steps) on 16 vCPUs (AMD EPYC), summing to 77 s."]}}